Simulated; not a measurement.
{"formula": "C7H9ClN4O2", "space_group": "P-1", "property": "Bader charges", "method": {"name": "r²SCAN+rVV10, with Bader's analysis of the density", "program": "our DFT code", "known_error": "In our tests on over 100 crystals, our DFT code's and VASP's mean charges of an element differed by 0.01 e in the median, and by about 0.3 e at most, in perchlorates, where our DFT code's match a calculation with all the electrons."}, "notes": ["Sites are numbered by element in the order of the structure's list, and are given only where an element's atoms differ by 0.05 e or more.", "A Bader charge is not an oxidation state: in a salt it's usually smaller, and in an alloy it also counts how the atoms share the space.", "Our own script averages the atoms' charges, and gives any maximum of the density on a bond between two like atoms of a non-metal or metalloid to those atoms.", "The remaining notes are on the crystal's structure and ground state.", "In a crystal of molecules, the gap in r²SCAN+rVV10 was typically 35 to 45% narrower than by G₀W₀ in our tests."], "structure": {"cell": {"a": 5.806, "b": 7.671, "c": 10.325, "alpha": 97.06, "beta": 107.61, "gamma": 97.24}, "sites": [["C", "2i", 0.0331, 0.2315, 0.1894], ["C", "2i", 0.2103, 0.6459, 0.4571], ["C", "2i", 0.3168, 0.7356, 0.373], ["C", "2i", 0.4033, 0.3734, 0.143], ["C", "2i", 0.4272, 0.2934, 0.3685], ["C", "2i", 0.4329, 0.1903, 0.5675], ["C", "2i", 0.4245, 0.2169, 0.044], ["H", "2i", 0.0445, 0.7302, 0.9105], ["H", "2i", 0.06, 0.7191, 0.7401], ["H", "2i", 0.0088, 0.0864, 0.1771], ["H", "2i", 0.0172, 0.586, 0.4154], ["H", "2i", 0.2434, 0.1398, 0.9858], ["H", "2i", 0.2831, 0.4563, 0.086], ["H", "2i", 0.4184, 0.5452, 0.8006], ["H", "2i", 0.4644, 0.8712, 0.8999], ["H", "2i", 0.4923, 0.7359, 0.0296], ["O", "2i", 0.0209, 0.375, 0.8141], ["O", "2i", 0.2288, 0.8528, 0.1727], ["N", "2i", 0.1672, 0.7387, 0.2358], ["N", "2i", 0.2928, 0.309, 0.242], ["N", "2i", 0.3083, 0.2051, 0.4424], ["N", "2i", 0.3309, 0.6315, 0.5839], ["Cl", "2i", 0.2667, 0.0804, 0.6553]], "relaxed_in": "r²SCAN+rVV10", "starting_structure": "a measured one from the Crystallography Open Database"}, "values": {"mean_charges_e": {"C": 0.59, "H": 0.06, "O": -0.5, "N": -0.87, "Cl": -0.16}, "charges_of_unlike_sites_e": {"C1": 0.32, "C2": 0.68, "C3": 0.34, "C4": 0.35, "C5": 1.62, "C6": 0.82, "C7": -0.01, "H1": 0.07, "H2": 0.07, "H3": 0.06, "H4": 0.14, "H5": 0.03, "H6": 0.04, "H7": 0.08, "H8": 0.02, "H9": 0.03, "N1": 0.3, "N2": -1.27, "N3": -1.27, "N4": -1.27}, "mean_basin_volumes_Å3": {"C": 7.9, "H": 6.0, "O": 15.5, "N": 11.8, "Cl": 27.2}}, "ground_state": {"method": "r²SCAN+rVV10", "program": "our DFT code", "energy_above_hull_meV_per_atom": 391, "magnetic_order": "none"}, "notes_on_the_results": {"notes": ["The remaining notes are on the crystal's structure and ground state.", "Its volume ends 6% smaller than in the measured structure from which it began. The calculation leaves out thermal and zero-point expansion."]}, "run_times": {"this_property": ["Our DFT code, r²SCAN+rVV10 single point with Bader charges (46 atoms, 96 k-points): 19 s on 16 vCPUs (AMD EPYC)."]}}